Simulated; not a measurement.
{"material": "amorphous SiO₂/largely crystalline HfO₂ with an oxide layer of 50% In and 50% Nd", "family": "dipole layers between amorphous silica and largely crystalline hafnia", "design": {"dopant": "Nd", "codopant": "In", "share": 50}, "added_cations_1e14_per_cm2": {"In": 3.63, "Nd": 3.63}, "method": "Learned potentials made this structure. NEP89 quenched the two films, and PET-MAD relaxed them, and then, with every mass set to 25 u, melted the middle of the stack at 5000 K, held it at 3200 K for 4.5 ps, cooled it to 1400 K in 9 ps and then to 100 K, and relaxed it. r²SCAN in our DFT code at 500 eV (PAW, Γ point, dipole correction) then relaxed it for up to 12 steps, towards 0.12 eV/Å. Atoms tagged 0 stayed where the potentials put them, and those tagged 2 moved as one body. The undoped stacks' and crystalline oxides' values were calculated beforehand in our DFT code, with the same PAW files. A threshold shift is the vacuum step of a blank, which is the same stack with a layer of HfO₂, less this stack's. The learned potential is poor for open 4f shells, so it melted La in place of Nd, and only the DFT relaxation tells the two apart. There Nd is trivalent, with its 4f electrons held in the core, so their levels are left out of the gap.", "check_against_measurements": "This method missed its check: for six elements, differences between mean shifts were 0.32 V off, where 0.25 was allowed and predicting no change gives 0.44. That supports a large change's direction, and not its size. The other quantities are unchecked. No measured shift was compared for In. No measured shift was compared for Nd.", "limits": "There is no silicon channel, gate metal or fixed charge, and the layer was put at the interface by hand. The potentials have no explicit long-range electrostatics. PET-MAD's energies favour large dipoles more than r²SCAN's do, so it probably exaggerates differences between layers. The slab's free faces can set its gap. The melt's height is fixed by an assumed volume for each oxide, which the added thickness mostly repeats.", "note": "This is one small glass. Its step scatters from glass to glass by 0.6 to 1.2 V, depending on the layer, so only the mean of many is a prediction. A state's shares are as our DFT code divides it among the atoms, and another division would give other shares.", "caution": "Some of these results are doubtful; see the notes after them.", "zero_of_the_shifts": "The blank only adds HfO₂ to HfO₂, which should shift nothing, yet its vacuum step lies 0.26 ± 0.05 V from that of the stack with no layer, for an unknown cause. So the zero of these shifts is unsure by about that much, and those from the blank were mostly more negative than the measured ones.", "threshold_shift_of_all_cells_V": {"mean": -0.443, "standard_error": 0.072, "cells": 127, "mean_from_the_stack_with_no_layer": -0.181}, "r2SCAN": {"vacuum_step_hafnia_less_silica_eV": -1.123, "slab_gap_eV": 3.293, "highest_filled_state_shares": {"O": 0.94, "Si": 0.0, "Hf": 0.03, "Nd": 0.01, "In": 0.01}, "lowest_empty_state_shares": {"O": 0.57, "Si": 0.06, "Hf": 0.05, "Nd": 0.02, "In": 0.29}, "threshold_shift_V": -0.717, "largest_force_left_eV_per_angstrom": 0.108, "dopants": {"In": {"effective_coordination_number": 4.45, "oxygen_bond_angstrom": 2.113, "share_of_its_oxygens_on_Si": 0.65, "share_of_its_oxygens_on_Hf": 0.47}, "Nd": {"effective_coordination_number": 5.99, "oxygen_bond_angstrom": 2.411, "share_of_its_oxygens_on_Si": 0.4, "share_of_its_oxygens_on_Hf": 0.65}}, "Si_O_Si_bridges": 37, "oxygens_on_one_Si": 22, "O_O_bonds": 0}, "structure_from_the_learned_potentials": {"cell_angstrom": [10.5, 10.5, 29.0], "elements": "O Si O Si O O Si Si O Si O Si O O O O Si O O O O Si Si O O O Si O O O O O Si O O O O Si O O O O Si O O Si Si Si O O O Si O O Si O O O O O O Si Si O O O O O Si Si Si Si O Hf O O Hf O O O Hf Hf O O O Hf O Hf O Hf O O Hf O O O O Hf O O O O O Hf Hf O O Hf Hf O O Hf Hf O Hf O O Hf O O O O O O O O Hf O Hf O Hf O O O O O O Hf O O O Hf Hf Hf O O O O Nd O O Nd O O Nd O In O Nd In O In O In", "tags": "00111000011111000101011110011001010101110110101111110011011000000000001111222222211212111121222212111111212122222222212111122221112212121111211111111111111111111111", "positions_angstrom": [[10.264, 2.8, 5.302], [2.263, 7.018, 6.846], [5.45, 5.495, 12.261], [8.029, 1.964, 10.62], [3.97, 6.788, 10.583], [3.798, 2.827, 8.091], [10.419, 5.594, 7.342], [8.931, 3.667, 5.81], [3.517, 6.931, 5.843], [5.998, 7.195, 17.088], [4.999, 1.465, 10.015], [3.953, 2.638, 9.688], [8.386, 5.414, 12.884], [7.455, 1.075, 9.414], [2.628, 7.058, 8.427], [5.298, 7.05, 7.667], [6.586, 6.3, 8.259], [8.592, 2.924, 13.745], [7.691, 7.498, 8.324], [8.81, 6.783, 10.658], [1.378, 5.684, 6.663], [2.082, 0.986, 11.523], [6.419, 0.857, 15.366], [9.354, 2.584, 9.902], [1.568, 5.876, 10.76], [4.754, 1.205, 6.15], [3.985, 2.627, 6.487], [7.063, 3.036, 11.262], [9.984, 7.595, 18.34], [5.816, 10.239, 8.12], [1.142, 0.468, 5.932], [6.009, 5.642, 17.8], [9.658, 3.0, 8.372], [6.27, 0.754, 13.737], [2.437, 2.69, 5.938], [2.629, 2.021, 10.427], [10.167, 6.987, 8.118], [8.774, 6.898, 12.288], [1.334, 1.896, 12.67], [4.886, 8.716, 13.335], [7.506, 3.908, 5.024], [0.774, 0.208, 10.916], [6.053, 0.31, 9.573], [3.308, 9.922, 7.242], [8.446, 0.868, 11.801], [5.055, 7.336, 6.08], [0.679, 9.488, 9.821], [9.066, 7.534, 9.221], [6.246, 5.729, 9.725], [6.071, 9.62, 10.631], [9.643, 8.966, 9.736], [4.988, 5.527, 10.719], [1.452, 8.335, 6.338], [1.031, 9.946, 8.338], [2.454, 6.999, 10.024], [4.298, 4.056, 10.406], [5.306, 8.948, 5.856], [1.776, 8.444, 10.386], [4.886, 7.204, 15.897], [5.923, 6.235, 5.214], [10.247, 4.506, 8.524], [1.723, 9.815, 6.917], [6.281, 4.722, 5.786], [6.855, 5.044, 7.275], [4.933, 3.802, 5.857], [8.547, 2.899, 7.193], [9.44, 5.187, 6.12], [0.447, 2.175, 7.787], [0.943, 2.064, 6.217], [4.836, 10.209, 6.814], [3.357, 9.267, 13.396], [9.172, 4.439, 13.934], [0.235, 4.37, 13.504], [0.654, 9.276, 18.467], [0.661, 6.409, 23.912], [0.656, 8.851, 23.974], [9.41, 2.463, 23.551], [2.406, 6.458, 21.954], [4.156, 6.408, 23.911], [2.407, 1.211, 21.97], [2.406, 7.704, 23.543], [3.542, 0.766, 16.53], [7.506, 7.418, 16.466], [9.407, 9.183, 22.161], [2.299, 8.002, 13.246], [5.909, 2.463, 23.551], [0.282, 9.495, 16.324], [9.712, 0.77, 16.452], [2.675, 9.842, 14.803], [2.413, 6.318, 19.814], [5.904, 6.462, 21.953], [2.335, 5.283, 18.117], [0.66, 5.046, 22.436], [2.407, 3.929, 22.154], [7.658, 8.851, 23.976], [0.658, 3.608, 23.97], [9.679, 2.587, 17.44], [9.407, 7.707, 23.544], [5.845, 4.961, 14.886], [5.31, 10.481, 16.156], [7.931, 0.461, 15.773], [3.994, 1.709, 18.239], [0.429, 7.015, 15.473], [1.718, 3.13, 14.473], [4.158, 10.297, 22.452], [2.049, 0.161, 17.826], [9.41, 6.459, 21.957], [0.749, 8.717, 14.509], [7.659, 10.299, 22.454], [5.909, 3.933, 22.157], [7.659, 1.166, 23.929], [2.408, 2.461, 23.552], [0.658, 10.298, 22.452], [9.411, 3.929, 22.152], [7.661, 5.045, 22.433], [0.661, 1.164, 23.928], [4.156, 8.849, 23.972], [0.677, 4.02, 18.084], [4.159, 1.163, 23.927], [1.463, 3.854, 16.278], [4.238, 5.62, 20.28], [0.849, 10.422, 20.212], [2.78, 4.848, 14.004], [5.909, 9.187, 22.164], [7.661, 3.608, 23.966], [5.908, 1.215, 21.97], [5.907, 7.705, 23.543], [2.114, 8.085, 19.178], [9.885, 1.334, 13.128], [1.246, 2.669, 19.388], [4.157, 5.045, 22.435], [2.407, 9.184, 22.161], [9.407, 5.196, 18.049], [9.408, 1.21, 21.971], [4.113, 0.057, 20.34], [7.656, 6.41, 23.907], [5.542, 7.96, 18.433], [2.486, 1.09, 19.67], [0.607, 5.381, 20.214], [3.353, 2.245, 15.224], [4.157, 3.606, 23.968], [9.368, 6.683, 16.601], [6.086, 6.532, 19.823], [9.192, 6.386, 19.864], [7.726, 7.634, 19.966], [7.629, 5.106, 20.24], [7.519, 7.817, 12.899], [7.609, 0.087, 20.397], [7.395, 3.749, 17.107], [9.532, 0.01, 18.269], [9.944, 10.017, 13.761], [3.801, 4.996, 16.214], [3.117, 10.444, 12.24], [6.185, 2.434, 15.634], [6.046, 3.301, 13.243], [8.926, 4.998, 15.436], [6.733, 9.726, 12.487], [0.226, 1.78, 14.979], [9.116, 1.674, 19.752], [1.474, 6.012, 12.784], [7.005, 2.323, 18.764], [5.764, 6.808, 13.898], [10.214, 7.346, 12.912], [5.85, 0.934, 19.708]]}, "structure_after_r2SCAN": {"cell_angstrom": [10.5, 10.5, 29.0], "elements": "O Si O Si O O Si Si O Si O Si O O O O Si O O O O Si Si O O O Si O O O O O Si O O O O Si O O O O Si O O Si Si Si O O O Si O O Si O O O O O O Si Si O O O O O Si Si Si Si O Hf O O Hf O O O Hf Hf O O O Hf O Hf O Hf O O Hf O O O O Hf O O O O O Hf Hf O O Hf Hf O O Hf Hf O Hf O O Hf O O O O O O O O Hf O Hf O Hf O O O O O O Hf O O O Hf Hf Hf O O O O Nd O O Nd O O Nd O In O Nd In O In O In", "tags": "00111000011111000101011110011001010101110110101111110011011000000000001111222222211212111121222212111111212122222222212111122221112212121111211111111111111111111111", "positions_angstrom": [[10.264, 2.8, 5.302], [2.263, 7.018, 6.846], [5.475, 5.434, 12.271], [8.027, 1.976, 10.594], [4.004, 6.778, 10.586], [3.798, 2.827, 8.091], [10.419, 5.594, 7.342], [8.931, 3.667, 5.81], [3.517, 6.931, 5.843], [6.026, 7.154, 16.91], [5.051, 1.481, 10.001], [3.994, 2.637, 9.671], [8.506, 5.472, 12.813], [7.491, 1.068, 9.383], [2.628, 7.058, 8.427], [5.298, 7.05, 7.667], [6.586, 6.3, 8.259], [8.666, 2.99, 13.638], [7.691, 7.498, 8.324], [8.842, 6.786, 10.614], [1.378, 5.684, 6.663], [2.179, 0.971, 11.449], [6.559, 0.887, 15.354], [9.375, 2.586, 9.908], [1.605, 5.879, 10.763], [4.754, 1.205, 6.15], [3.985, 2.627, 6.487], [7.055, 3.04, 11.226], [10.131, 7.807, 18.103], [5.816, 10.239, 8.12], [1.142, 0.468, 5.932], [6.142, 5.627, 17.657], [9.658, 3.0, 8.372], [6.322, 0.802, 13.733], [2.437, 2.69, 5.938], [2.653, 1.982, 10.312], [10.167, 6.987, 8.118], [8.871, 6.957, 12.232], [1.508, 1.92, 12.597], [5.026, 8.752, 13.314], [7.506, 3.908, 5.024], [0.813, 0.208, 10.931], [6.086, 0.309, 9.567], [3.308, 9.922, 7.242], [8.463, 0.884, 11.774], [5.055, 7.336, 6.08], [0.693, 9.482, 9.824], [9.074, 7.554, 9.2], [6.254, 5.721, 9.722], [6.124, 9.636, 10.637], [9.652, 8.984, 9.731], [5.01, 5.502, 10.73], [1.452, 8.335, 6.338], [1.031, 9.946, 8.338], [2.486, 6.996, 10.024], [4.295, 4.053, 10.398], [5.306, 8.948, 5.856], [1.8, 8.446, 10.374], [4.88, 7.057, 15.766], [5.923, 6.235, 5.214], [10.247, 4.506, 8.524], [1.723, 9.815, 6.917], [6.281, 4.722, 5.786], [6.855, 5.044, 7.275], [4.933, 3.802, 5.857], [8.547, 2.899, 7.193], [9.44, 5.187, 6.12], [0.447, 2.175, 7.787], [0.943, 2.064, 6.217], [4.836, 10.209, 6.814], [3.513, 9.331, 13.318], [9.296, 4.485, 13.826], [0.358, 4.402, 13.376], [0.873, 9.457, 18.288], [0.902, 6.628, 23.703], [0.896, 9.07, 23.764], [9.651, 2.682, 23.341], [2.647, 6.677, 21.744], [4.397, 6.627, 23.701], [2.648, 1.43, 21.76], [2.647, 7.923, 23.333], [3.668, 0.984, 16.316], [7.514, 7.419, 16.243], [9.648, 9.402, 21.951], [2.427, 8.098, 13.182], [6.15, 2.682, 23.342], [0.506, 9.73, 16.172], [9.825, 0.916, 16.287], [2.835, 9.999, 14.68], [2.633, 6.451, 19.588], [6.145, 6.681, 21.743], [2.499, 5.426, 17.872], [0.9, 5.264, 22.226], [2.648, 4.148, 21.944], [7.899, 9.07, 23.766], [0.899, 3.826, 23.76], [9.794, 2.755, 17.257], [9.648, 7.926, 23.334], [6.141, 4.927, 14.858], [5.41, 10.596, 16.185], [8.05, 0.391, 15.69], [3.941, 2.196, 17.874], [0.496, 7.19, 15.333], [1.879, 3.207, 14.312], [4.398, 10.516, 22.242], [2.319, 0.286, 17.678], [9.651, 6.678, 21.747], [0.884, 8.869, 14.39], [7.9, 10.518, 22.244], [6.15, 4.152, 21.947], [7.9, 1.384, 23.719], [2.649, 2.68, 23.342], [0.898, 10.516, 22.243], [9.652, 4.148, 21.942], [7.902, 5.264, 22.223], [0.902, 1.383, 23.719], [4.397, 9.068, 23.762], [0.844, 4.167, 17.886], [4.4, 1.382, 23.718], [1.767, 3.643, 16.228], [4.447, 5.72, 20.093], [1.083, 10.634, 20.015], [2.864, 4.977, 14.03], [6.15, 9.406, 21.954], [7.902, 3.827, 23.757], [6.149, 1.434, 21.76], [6.148, 7.924, 23.333], [2.26, 8.223, 19.03], [10.012, 1.418, 12.961], [1.291, 2.846, 19.241], [4.398, 5.264, 22.225], [2.648, 9.403, 21.951], [9.579, 5.371, 17.872], [9.649, 1.429, 21.761], [4.345, 0.378, 20.069], [7.897, 6.63, 23.697], [5.607, 7.954, 18.241], [2.671, 1.349, 19.444], [0.832, 5.573, 20.01], [3.659, 2.403, 14.863], [4.398, 3.825, 23.758], [9.442, 6.834, 16.441], [6.295, 6.623, 19.637], [9.408, 6.597, 19.664], [7.9, 7.792, 19.695], [7.885, 5.286, 20.051], [7.621, 7.855, 12.858], [7.878, 0.241, 20.202], [7.608, 3.922, 16.91], [9.757, 0.196, 18.117], [10.043, 10.137, 13.657], [4.016, 4.741, 16.176], [3.265, 10.458, 12.113], [6.395, 2.466, 15.639], [6.168, 3.265, 13.276], [9.142, 5.064, 15.333], [6.85, 9.774, 12.477], [0.305, 1.927, 14.802], [9.356, 1.846, 19.543], [1.573, 6.121, 12.785], [7.263, 2.515, 18.629], [5.876, 6.773, 13.852], [10.313, 7.45, 12.8], [6.156, 1.11, 19.553]]}, "notes_on_the_results": {"known_limit": "Where our DFT code holds a lanthanide's 4f shell in the core, it uses pslibrary's PAW files with an added f projector. That projector was set by agreement with VASP, so a repeat in VASP isn't wholly independent. "}, "run_times": ["melt and quench of 2 cells with the learned potential PET-MAD, 64 runs (164 atoms): 2,757 to 4,960 s each on 4 vCPUs (AMD EPYC, Intel Xeon).", "r²SCAN relaxation in our DFT code, 127 runs (164 atoms): 118 to 1,465 s each on 16 vCPUs (AMD EPYC, Intel Xeon).", "HSE06 single point in our DFT code, 4 runs (164 atoms): 840 to 1,235 s each on 16 vCPUs (Intel Xeon)."]}